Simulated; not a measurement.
{"formula": "Ba2BiAmO6", "space_group": "C2/m", "property": "altermagnetism and spin splitting", "method": {"name": "r²SCAN", "program": "dft", "known_error": "Its classing of a given order agreed with a second analysis for all 137 antiferromagnets in our tests, so it is as sure as the calculated order and structure."}, "notes": ["The values leave out spin–orbit coupling.", "The remaining notes are on the crystal's structure and ground state.", "Nearly all the compounds of Am from which the hull is built are copies of like elements' compounds, so a missing competing phase is likelier than usual.", "A partly filled 5f shell has several states in r²SCAN, and a calculation can end in one that is up to 0.1 eV per atom above the lowest, with another gap and another ranking of the magnetic orders. An order of the 5f electrons can distort a crystal far more here than it really does: in our tests it strained a cubic one by 3.5%. In our tests against measurement, r²SCAN bound trivalent americium too weakly, by about 0.8 eV for each Am atom, and tetravalent by 0.4. So it can make americium divalent where it really isn't.", "The moments on americium are the spins alone, without the orbital moment. In trivalent americium, the usual kind, the orbital moment cancels the spin, so americium may really have no moment.", "r²SCAN puts the filled 5f levels of americium too high and the empty ones too low, so the real gap may be much wider than r²SCAN's, as it was by 1.5 to 2 eV in our tests of three dioxides.", "r²SCAN can choose the wrong magnetic order, or give one to a crystal that really has none."], "values": {"is_altermagnet": false, "largest_spin_moment_within_a_sphere_μB": 4.21}, "structure": {"cell": {"a": 10.697, "b": 6.17, "c": 6.234, "beta": 125.48}, "sites": [["Ba", "4i", 0.2498, 0, 0.7423], ["Bi", "2a", 0, 0, 0], ["Am", "2d", 0, 0.5, 0.5], ["O", "4i", 0.2593, 0, 0.1848], ["O", "8j", 0.0418, 0.2573, 0.3011]], "relaxed_in": "r²SCAN", "starting_structure": "a guess, made by putting other elements into another crystal's structure, with its cell estimated from like compounds, by learned potentials and a fit to DFT's volumes"}, "ground_state": {"method": "r²SCAN", "program": "dft", "energy_above_hull_meV_per_atom": 0, "magnetic_order": "antiferromagnetic"}, "notes_on_the_results": {"notes": ["In the calculated order, spins are opposed in 2/5 of the Am–Am pairs at 6.18 Å and in all at 6.23 Å. The real crystal's pattern can be another.", "It isn't an altermagnet, since a translation takes one spin's atoms to the other's, which makes the two spins' bands the same at every k-point. None of the orders that were searched is one.", "The remaining notes are on the crystal's structure and ground state.", "The crystal's relaxation began in space group R-3 with 10 atoms in the primitive cell, and didn't keep that symmetry."]}}